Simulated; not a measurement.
{"material": "amorphous Hf₇₈La₁₄Si₈ oxide", "family": "amorphous high-κ oxides", "design": {"base": "Hf", "second": "La", "second_percent": 14, "third": "Si", "third_percent": 8, "fourth": null, "fourth_percent": 0, "nitrogen": 0}, "nominal_atomic_percent": {"Hf": 26.62, "La": 4.78, "O": 65.87, "Si": 2.73}, "method": "The learned potential PET-MAD-S 1.6 cooled 6 melts of about 99 atoms (starting temperature 4400 to 4500 K) at 97 to 99 K/ps, with its pressure corrected to DFT's, to 45% of their starting temperature, and then to 300 K in a few ps. r²SCAN+rVV10 then relaxed each glass's atoms and volume at 0 K. Springs kept the hot anions from pairing. So fast a quench leaves more disorder than a real glass has, and the composition may really crystallise or unmix. VASP then calculated the cells in r²SCAN+rVV10 at one k-point, without spin. A cell counts as relaxed if no force is over 0.15 eV/Å. A learned potential proposes how the ions follow a strain or a field, and directions in which it slides are pinned. That can leave one cell's modulus a fifth too high. The moduli are Voigt's averages, an upper bound. Neighbours are counted within 1.32 times the cation's usual distance to its three nearest anions, and their means are over the cations. The mean bond length averages each kind of bond's median. The formation energy is from the elements' crystals and molecules, whose runs had their own cutoff and k-meshes, with no correction. The electrons' responses are plain r²SCAN's. The spectrum is of independent electrons on a finer mesh, with the empty bands raised by HSE06's shift. Tauc's line is fitted where α is 30,000 to 200,000 per cm, and no gap is given where it ends well below the cells' lowest transitions. The index is at 633 nm, from ε∞ in a finite field, with that spectrum's dispersion.", "check_against_measurements": {"summary": "Against measurements on dense films and bulk glasses of oxides and oxynitrides, this method's mean error, and its root-mean-square error in a change, were: density 1% low and 5% (45 cases); Young's modulus 18% low and 21% (29 cases); index 1% high and 3% (34 cases); dielectric constant κ 3% low and 37% (76 cases); Tauc gap 13% low and 23% (31 cases, and 1 with no value). Over amorphous materials of all sorts, they were 1% high and 2% for 50 bond lengths, and 1% high and 13% for 53 coordination numbers. No formation energy or thermal conductivity was compared.", "properties": {"density": {"bar": "met", "least_change_taken_as_resolved": "12%"}, "Young's modulus": {"bar": "missed, with an error in a change of 21% (23% among films), against a bar of 11% and 64% for predicting no change", "least_change_taken_as_resolved": "26%"}, "refractive index": {"bar": "missed, with an error in a change of 4.1% among films, against a bar of 3.5% and 19% for predicting no change", "least_change_taken_as_resolved": "7%"}, "dielectric constant κ": {"bar": "missed, with an error in a change of 37% (45% among films), against a bar of 15% and 90% for predicting no change", "least_change_taken_as_resolved": "57%"}, "Tauc gap": {"bar": "missed, with an error in a change of 23%, against a bar of 9% and 39% for predicting no change", "least_change_taken_as_resolved": "26%"}, "mean bond length": {"bar": "missed, with an error in a change of 2.7% among films, against a bar of 2% and 22% for predicting no change", "least_change_taken_as_resolved": "4%"}, "mean coordination number": {"bar": "missed, with an error in a change of 13% (15% among films), against a bar of 10% and 69% for predicting no change", "least_change_taken_as_resolved": "17%"}}}, "density_g_per_cm3": {"mean": 8.346, "standard_error": 0.045, "cells": 6}, "youngs_modulus_gpa": {"mean": 119.354, "standard_error": 3.164, "cells": 6}, "refractive_index": {"mean": 2.028, "standard_error": 0.008, "cells": 4}, "static_dielectric_constant": {"mean": 18.203, "standard_error": 0.586, "cells": 4}, "tauc_gap_ev": {"mean": 5.577, "standard_error": 0.038, "cells": 4}, "mean_coordination": {"mean": 6.267, "standard_error": 0.061, "cells": 6}, "mean_bond_length_angstrom": {"mean": 2.14, "standard_error": 0.007, "cells": 6}, "formation_energy_ev_per_atom": {"mean": -3.685, "standard_error": 0.011, "cells": 6}, "reuss_lower_bound_on_youngs_modulus_gpa": 97.825, "neighbours": {"Hf": {"O": {"number": 6.285, "median_distance_angstrom": 2.097}}, "La": {"O": {"number": 7.464, "median_distance_angstrom": 2.498}}, "O": {"Hf": {"number": 2.546, "median_distance_angstrom": 2.097}, "La": {"number": 0.536, "median_distance_angstrom": 2.498}, "Si": {"number": 0.164, "median_distance_angstrom": 1.628}}, "Si": {"O": {"number": 4.0, "median_distance_angstrom": 1.628}}}, "spectrum": {"note": "Near and below the gap it includes the defect states that so fast a quench leaves.", "photon_energy_ev": [4.6, 5.1, 5.6, 6.1, 6.6, 7.1, 7.6, 8.1, 8.6], "epsilon_2": [0.0, 0.0, 0.025, 0.372, 1.304, 2.813, 4.091, 4.837, 5.101]}, "notes_on_the_results": {"remarks": ["HSE06's highest filled and lowest empty levels at Γ, which may be a defect's, lie 5.45, 5.68, 5.55, 5.28 eV apart in the cells. It puts the six levels on each side of the gap 1.12 eV further apart, on average, than r²SCAN does.", "Tauc's line is fitted to the cells' mean r²SCAN spectrum of independent electrons, raised by that much, where α is 30,000 to 200,000 cm⁻¹. α first reaches 10,000 cm⁻¹ at 5.80 eV and 100,000 cm⁻¹ at 6.40 eV.", "The cells' own indices are 2.021, 2.050, 2.021, 2.018, and those cells' mean density is 8.323 g/cm³."]}, "run_times": ["melt and quench on the learned potential PET-MAD-S 1.6 (with VASP's single points, to correct its pressure), 6 runs (97 to 102 atoms): 3,108 to 7,745 s each on 4 vCPUs (AMD EPYC, Intel Xeon).", "r²SCAN+rVV10 relaxation in VASP, 6 runs (97 to 102 atoms): 506 to 3,589 s each on 16 vCPUs (AMD EPYC, Intel Xeon).", "r²SCAN response to a field in VASP, 4 runs (97 to 102 atoms): 1,177 to 2,418 s each on 16 vCPUs (AMD EPYC, Intel Xeon).", "r²SCAN+rVV10 force constants in VASP, 4 runs (97 to 102 atoms): 748 to 1,043 s each on 16 vCPUs (AMD EPYC, Intel Xeon).", "r²SCAN+rVV10 elastic constants in VASP, 6 runs (97 to 102 atoms): 1,094 to 1,915 s each on 16 vCPUs (AMD EPYC, Intel Xeon).", "HSE06 levels in VASP, 4 runs (97 to 102 atoms): 266 to 398 s each on 16 vCPUs (AMD EPYC, Intel Xeon).", "r²SCAN optical spectrum in VASP, 4 runs (97 to 102 atoms): 633 to 1,116 s each on 16 vCPUs (AMD EPYC, Intel Xeon)."]}